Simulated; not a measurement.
{"formula": "Y6Si2Se3S", "space_group": "C2/m", "property": "optical response and colour of a metal", "method": {"name": "r²SCAN", "program": "dft", "known_error": "In our tests on 21 metals, its reflectance near 633 nm missed the measured one by 4 percentage points in the median, but by 19 to 28 in copper, TiN and AuAl₂, and in an earlier test by 38 in VN."}, "notes": ["The spectrum is that of independent particles, without local fields or spin–orbit coupling. The free electrons' damping isn't calculated, but taken as 0.1 eV. The transitions between bands are smeared by 0.1 eV, and their lifetimes, which would smooth peaks and dips, are left out.", "A reflectance is a flat surface's at normal incidence, and the colour is that of its mirror reflection in daylight. They and ε are means over polarisations. The film is free-standing and has that mean ε, and the sunlight is AM1.5G. The sphere is far smaller than the wavelength, and a value for a range is a mean over photon energy.", "The lowest plasmon is taken as the first energy at which ε₁ rises through zero with an ε₂ under 2, or under 5 if that zero is sharp. The strongest peak of energy loss can lie far higher. Over 8 eV ε₁ often grazes zero, so the plasmon can be many eV wide, and another zero could have counted. Its energy hasn't been tested against measurement."], "structure": {"cell": {"a": 17.843, "b": 4.069, "c": 8.199, "beta": 103.87}, "sites": [["Y", "4i", 0.1648, 0, 0.5951], ["Y", "4i", 0.1695, 0, 0.0752], ["Y", "4i", 0.4939, 0, 0.2547], ["Si", "4i", 0.3342, 0, 0.1688], ["Se", "2a", 0, 0, 0], ["Se", "4i", 0.3358, 0, 0.6647], ["S", "2c", 0, 0, 0.5]], "relaxed_in": "r²SCAN", "starting_structure": "a calculated one from the Alexandria database"}, "values": {"unscreened_plasma_energy_of_free_electrons_eV": 3.91, "least_unscreened_plasma_energy_over_polarisations_eV": 3.6, "polarisation_of_plasmon_and_onset": "in the direction in which the crystal conducts best", "lowest_plasmon_eV": 16.41, "interband_onset_eV": null, "reflectance_percent": {"450 nm": 29, "550 nm": 32, "633 nm": 34, "650 nm": 34}, "permittivity_at_633_nm": {"ε1": 4.1, "ε2": 8.5}, "interband_ε2": {"0.5 eV": 8.5, "0.75 eV": 3.1, "1 eV": 2.6, "1.25 eV": 4.5, "1.5 eV": 7.0, "2 eV": 8.2, "3 eV": 6.8, "5 eV": 6.6}, "colour_CIELAB": {"L*": 63, "a*": 1, "b*": 4, "C*": 4}, "sunlight_absorbed_by_an_opaque_piece_percent": 61, "daylight_through_a_10_nm_film_percent": 48, "width_of_hyperbolic_range_eV": 0.0, "absorption_of_a_small_sphere_in_water_um2_per_um3": {"400 to 700 nm": 18, "700 to 1350 nm": 13}, "mean_interband_ε2_from_800_to_2500_nm": 4.4}, "ground_state": {"method": "r²SCAN", "program": "dft", "energy_above_hull_meV_per_atom": 18, "magnetic_order": "none"}, "notes_on_the_results": {"notes": ["The free electrons' plasma energy is 3.91 eV (4.1 along b, 4.0 at 41° from a and 3.6 at 27° from c). The plasmon is given for light polarised in the direction in which the crystal conducts best. That polarisation's ε₁ first rises through zero at 1.17 eV, but with an ε₂ of 7.2 that is too damped to count as a plasmon. The lowest zero that is sharp, or has little loss, is the plasmon at 16.41 eV.", "Up to 8 eV, the mean ε₂ of the transitions between bands has local peaks of 8.4 at 1.8 eV and 7.9 at 5.7 eV. For light polarised in the direction in which the crystal conducts best, the ε₂ of the transitions between bands is already over 1 at 0.3 eV, the lowest energy that is looked at, so no onset is given. A clear window, in which it stays under 1 just above the plasmon, is looked for only where the plasmon lies under 5 eV.", "Between 0.5 and 5 eV, a small sphere of it in water absorbs with its most prominent peak at 1.01 eV, where its cross-section for each volume is 23 μm² per μm³ and ε is −1.9 + 3.1i for the polarisation that absorbs most. By 5 eV that cross-section has risen further, to 37. The sphere's plasmon needs ε₁ near −3.5 and a small ε₂.", "From 6.47 eV to 7.07 eV, ε₁ is negative for one polarisation and positive for another, and that is the widest of several such stretches. But to count as hyperbolic it has to be larger in size than ε₂ in both, and no such range is 0.05 eV wide. Within that stretch it comes nearest at 6.61 eV, where ε is −0.57 + 7.1i along b and 0.58 + 7.5i at 21° from c."]}, "run_times": {"this_property": ["r²SCAN single point with independent-particle optics (12 atoms, 240 k-points, 120-point k-mesh for the optics, 176 bands, k·p interpolation between the k-points): 47 s on 16 vCPUs (AMD EPYC)."]}}